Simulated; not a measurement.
{"formula": "Ti2MnFeRh2Al2", "space_group": "P-4m2", "property": "magnetic ground state among collinear orders", "method": {"name": "r²SCAN", "program": "dft", "known_error": "On metals of V to Ni other than oxides and halides in our tests, it told rightly whether a magnet has a net moment or is an antiferromagnet in 82 of 96, made strong magnets' net moments 14% too large on average, and gave moments to 13 of 22 that have no magnetic order. Its competing phases and elements may have used any of our builds. Put on one zero, their energies agreed within 0.13 meV per atom in nine of ten, but about one magnetic run in fifty ended in another state."}, "notes": ["The moments are spins alone, and a site's is that within a sphere whose radius is about 0.4 of its atom's shortest bond.", "r²SCAN puts the magnetic metals Cr, Fe and Co too low in energy beside many of their compounds, so one that has been made can seem unstable, most of all where that element is among its competing phases.", "Plain r²SCAN's moments in the antiferromagnetic metals that we tested were about right where the measured ones are large, but 1 to 2 μB too high where those are about 2 μB or less. Plain r²SCAN also gives moments, small or large, to many metals that have no magnetic order."], "caution": "Some of these results are doubtful; see the notes after them.", "structure": {"cell": {"a": 4.203, "c": 6.03}, "sites": [["Ti", "2g", 0, 0.5, 0.2544], ["Mn", "1a", 0, 0, 0], ["Fe", "1c", 0.5, 0.5, 0.5], ["Rh", "1b", 0.5, 0.5, 0], ["Rh", "1d", 0, 0, 0.5], ["Al", "2g", 0, 0.5, 0.7462]], "relaxed_in": "r²SCAN", "starting_structure": "a calculated one from the Open Quantum Materials Database"}, "values": {"magnetic_order": "antiferromagnetic", "kind_of_order_is_decided_in_this_method": false, "net_moment_μB_per_formula_unit": 0.0, "site_moments_μB": {"Ti": [0.11, -0.11, 0.02, -0.02], "Mn": [1.74, -1.74], "Fe": [0.8, -0.8]}, "list_of_orders_from_another_structure_or_filling": [{"order": "Fe opposed to Mn (spins opposed in none of the Mn–Mn pairs at 4.23 Å, all of the Fe–Mn pairs at 4.30 Å and none of the Mn–Mn pairs at 6.18 Å) (3.4 μB on Mn and 1.8 μB on Fe)", "energy_meV_per_magnetic_atom": -56}, {"order": "spins opposed in all of the Mn–Mn pairs at 4.23 Å, half of the Fe–Mn pairs at 4.30 Å and none of the Mn–Mn pairs at 6.18 Å (3.4 μB on Mn and 1.7 μB on Fe)", "energy_meV_per_magnetic_atom": -31}, {"order": "parallel spins (3.5 μB on Mn and 1.2 μB on Fe)", "energy_meV_per_magnetic_atom": 0}, {"order": "the ground state's order (spins opposed in half of the Mn–Mn pairs at 4.23 Å, half of the Fe–Mn pairs at 4.30 Å and all of the Mn–Mn pairs at 6.18 Å)", "energy_meV_per_magnetic_atom": 10.6}]}, "ground_state": {"method": "r²SCAN", "program": "dft", "energy_above_hull_meV_per_atom": 28}, "notes_on_the_results": {"notes": ["By their coarse meshes of k-points, the list's energies can be several meV off.", "The runs in the list of orders had another structure, spin state or filling of the orbitals than the ground state, so their energies don't measure the coupling of its spins.", "The magnetic order is undecided, since the lowest states are too close to rank with confidence. One of them has a net moment of 2.1 μB per formula unit, and the values are for another. Spins are opposed in half of the Fe–Fe pairs at 4.20 Å and in half of the Mn–Mn pairs at 4.20 Å. The spins form alternating (101) layers, 3.4 Å apart.", "This is the lowest state found from 20 collinear starts. The list's distances and energies, per Mn or Fe atom, are from rougher runs with fewer k-points, on one structure close to the final one. With the two compared states relaxed and with the full k-points, this state lies 25 meV per Mn or Fe atom below parallel spins. The order that is lowest in the list ends 2.3 meV per Mn or Fe atom above this one. The list leaves out further states, from +1.3 up.", "Parallel spins gain 24 meV per Mn or Fe atom when they are relaxed from the opposed order's symmetrised structure and larger moments. The comparison of the orders is with that state.", "In its magnetic order, a distortion strains the crystal by up to 0.3% and shifts atoms by up to 0.02 Å, which is averaged out in the structure that is given."]}}